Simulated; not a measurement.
{"formula": "CsK2TiBr6", "space_group": "P1", "property": "magnetic ordering temperature, exchange couplings and magnons", "method": {"name": "r²SCAN+U+rVV10 (U = 1.4 eV on Ti) fit to collinear orders' energies, with a classical Monte Carlo", "program": "The DFT code and UppASD 6.0.2", "known_error": "On oxides and fluorides with a U it was mostly too low, and came within a quarter of the measured ordering temperature for 7 of 9 in our first test but only 1 of 11 in a second, where it gave 0.1 to 2 times the measured one, and it was far too high for a ferromagnetic iodide."}, "notes": ["These values belong to the calculated collinear order, which may well not be the real one, and another order would have others.", "The couplings are from the energies of collinear orders, with the relaxed crystal held. 18 runs were made, in cells of up to 40 atoms. The k-meshes have 8 to 18 points.", "The Curie–Weiss temperature is much rougher than an ordering temperature, and can have the wrong sign where couplings compete.", "A coupling's neighbours are the number of such pairs that an atom of its first site has, on average.", "With the same couplings, quantum spins S would have mean-field and Curie–Weiss temperatures (S + 1)/S times as large as these classical ones.", "With a U the couplings and magnons may still be too strong. Classical spins order too low, which can hide that in the temperature.", "The remaining notes are on the crystal's structure and ground state.", "In our tests on five chlorides and bromides, the gap in r²SCAN with a U was up to 1.5 eV too narrow.", "r²SCAN+U+rVV10 can choose the wrong magnetic order, or give one to a crystal that really has none.", "A U can give moments to a compound with one d electron that really has none, as it does the metal SrVO₃, and VO₂, whose ions really pair.", "With a U, an order of the d orbitals can distort a crystal far more than it really does."], "caution": "Some of these results are doubtful; see the notes after them.", "values": {"curie_temperature_K": 0.28, "mean_field_temperature_K": 0.41, "curie_weiss_temperature_K": 0.41, "model_keeps_the_order": true, "magnon_bandwidth_meV": 0.42, "mean_spins_with_what_they_induce_μB": {"Ti": 1.0}, "chief_couplings": [{"pair": "Ti–Ti", "distance_Å": 7.94, "neighbours": 2, "J_meV": 0.01}, {"pair": "Ti–Ti", "distance_Å": 7.98, "neighbours": 2, "J_meV": 0.01}, {"pair": "Ti–Ti", "distance_Å": 8.02, "neighbours": 2, "J_meV": -0.01}, {"pair": "Ti–Ti", "distance_Å": 8.24, "neighbours": 2, "J_meV": 0.01}, {"pair": "Ti–Ti", "distance_Å": 8.28, "neighbours": 2, "J_meV": 0.02}]}, "structure": {"cell": {"a": 7.937, "b": 7.984, "c": 8.222, "alpha": 90.33, "beta": 118.71, "gamma": 119.48}, "sites": [["Cs", "1a", 0, 0, 0], ["K", "1a", 0.5638, 0.2825, 0.8435], ["K", "1a", 0.6051, 0.8063, 0.405], ["Ti", "1a", 0.9738, 0.487, 0.4565], ["Br", "1a", 0.0871, 0.4243, 0.2252], ["Br", "1a", 0.0981, 0.2819, 0.6732], ["Br", "1a", 0.3954, 0.8231, 0.6703], ["Br", "1a", 0.5642, 0.145, 0.2237], ["Br", "1a", 0.8067, 0.6638, 0.2247], ["Br", "1a", 0.8513, 0.5753, 0.6702]], "relaxed_in": "r²SCAN+U+rVV10 (U = 1.4 eV on Ti)", "starting_structure": "a calculated one from the Alexandria database"}, "ground_state": {"method": "r²SCAN+U+rVV10", "program": "dft", "energy_above_hull_meV_per_atom": 77, "magnetic_order": "ferromagnetic", "kind_of_order_is_decided_in_this_method": false}, "notes_on_the_results": {"notes": ["They are fitted to E = −Σ J e·e over pairs of unit vectors, so a positive J favours parallel spins. There are 6 couplings, out to 8.3 Å, which take in those of longer bonds. Of the couplings, 1 is too small to tell from none, and taken as none. The fit misses the energies by 0.00 meV per spin, where those energies span 0.10 meV per spin.", "All of one atom's couplings add up to: Ti +0.11 meV.", "In the model this order is stable against every small turn, so no spiral, canting or other order lies lower.", "The order's stiffness depends on distant couplings, which stand in for all longer ones, so the Monte Carlo's figure is rough.", "The magnons are from linear spin-wave theory without anisotropy, and the stiffness D of ħω = Dq² is 1.5 meV Å², the geometric mean of three principal values that run from 0.30 to 3.8. That is an exchange stiffness A of 0.00 pJ/m. But the long waves depend too much on distant couplings for that to be given as a value.", "The remaining notes are on the crystal's structure and ground state.", "The crystal's relaxation began in space group R3 with 10 atoms in the primitive cell, and didn't keep that symmetry.", "The magnetic order is undecided, since the lowest states are too close to rank with confidence. The spins lie 7.9 Å or more apart and hardly couple, so they would be paramagnetic at all but the lowest temperatures.", "The gap depends on the order: in r²SCAN+U+rVV10 and on the same k-points, another state, with opposed spins and no net moment, has a gap that is 0.06 eV wider."]}, "run_times": {"this_property": ["r²SCAN+U+rVV10 single point, 18 runs (spin-polarised): from 10 s (20 atoms, 18 k-points) to 34 s (40 atoms, 8 k-points) on 16 vCPUs, summing to 5.2 min.", "UppASD, classical Heisenberg Monte Carlo temperature scan with the model's ground state and spin waves (1 spin and 5 couplings per cell, supercells of some thousands of spins): 15 s on 16 vCPUs (Intel Xeon).", "Together these used 86 vCPU-minutes."]}}